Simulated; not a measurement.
{"formula": "Tl2TcBr4Cl2", "space_group": "C2/m", "property": "refractive index and optical absorption", "method": {"name": "r²SCAN+rVV10 by independent particles, moved to HSE06's gap, without excitons, local fields, phonons or spin–orbit coupling", "program": "dft", "known_error": "We have no test on magnets, and in our tests on 54 other crystals with direct gaps over 1.2 eV, it missed the refractive index measured below the gap by 3% on average."}, "notes": ["In a magnet one shift for all transitions is crude, and those within an ion's own shell, which colour many such crystals, are missing. With Tl, spin–orbit coupling could lower the edge by anything from almost nothing to about 1.2 eV, and no value from this spectrum is corrected for that. If p, d or f levels of Tl form a band edge, spin–orbit coupling mixes them, which can brighten a weak or forbidden transition, though not one that parity forbids.", "Spin–orbit coupling, which is left out, may change the gap and this spectrum.", "The onsets share the error of HSE06's gap. In our one test on a magnet of a 4d or 5d metal HSE06's gap was about 2 eV wider than the measured one, and in 44 magnetic insulators of 3d metals it missed by 0.7 eV on average.", "The remaining notes are on the crystal's structure and ground state.", "Without a U, the gap in r²SCAN+rVV10 of a compound with moments on an open d shell can be several times too narrow.", "r²SCAN+rVV10 can choose the wrong magnetic order, or give one to a crystal that really has none."], "values": {"refractive_index_at_long_wavelengths": 2.29, "electronic_permittivity": 5.25, "refractive_index_at_589_nm": 2.48, "refractive_index_at_589_nm_by_polarisation": {"at 51° from a": 2.43, "along b": 2.5, "at 14° from c": 2.53}, "birefringence_at_long_wavelengths": 0.064, "birefringence_at_589_nm": 0.097, "abbe_number": null, "onset_of_direct_absorption_at_1_per_μm_eV": 2.61, "onset_above_band_gap_eV": 0.16, "onset_of_direct_absorption_at_10_per_μm_eV": 2.8, "direct_absorption_at_589_nm_per_μm": 0, "efficiency_of_an_ideal_solar_cell_0.5_μm_thick_by_direct_absorption_percent": 9.9}, "structure": {"cell": {"a": 12.011, "b": 7.23, "c": 7.369, "beta": 127.24}, "sites": [["Tl", "4i", 0.2486, 0, 0.7276], ["Tc", "2a", 0, 0, 0], ["Br", "8j", 0.0231, 0.2449, 0.7823], ["Cl", "4i", 0.2435, 0, 0.2811]], "relaxed_in": "r²SCAN+rVV10", "starting_structure": "a calculated one from the Alexandria database"}, "ground_state": {"method": "r²SCAN+rVV10", "program": "dft", "energy_above_hull_meV_per_atom": 0, "magnetic_order": "antiferromagnetic"}, "notes_on_the_results": {"notes": ["Every transition is moved up by 0.72 eV, which makes the least direct gap 2.52 eV, as in HSE06. The band gap in HSE06 is 2.45 eV, and without phonons nothing is absorbed between the two.", "The transition across r²SCAN+rVV10's least direct gap is forbidden or nearly so: its Kane energy 2|p|²/m is under 0.01 eV. The first transition at that point whose mean Kane energy is 1 eV or more lies 2.72 eV higher.", "The polarisations' onsets lie close together: their spread, from where one reaches 1 per μm to where all do, is 0.01 eV.", "Up to 10 eV, the mean ε₂, smoothed by 0.1 eV, has peaks of 3.5 at 3.3 eV, 3.6 at 4.4 eV and 7.8 at 6.2 eV.", "The mean index rises by 0.2870 from 656 to 486 nm, for an Abbe number of 5.2, which doesn't count, since the crystal absorbs at or near those wavelengths.", "Sunlight (AM1.5G) offers 6.9 mA/cm² above the band gap of 2.45 eV, of which a film 500 nm thick on a mirror, with no reflection at its front, absorbs 5.0 by direct transitions. With only the radiative loss of a perfect absorber with that gap, a film's efficiency would be 9.9%."]}, "run_times": {"this_property": ["HSE06 single point with band energies (18 atoms, 18 k-points, bands at 6 k-points, spin-polarised): 63 s on 16 vCPUs (Intel Xeon).", "r²SCAN+rVV10 single point with independent-particle optics (18 atoms, 72 k-points, 36-point k-mesh for the optics, 184 bands, k·p interpolation between the k-points, spin-polarised): 36 s on 16 vCPUs (AMD EPYC).", "r²SCAN+rVV10 single point with independent-particle optics (18 atoms, 72 k-points, 1 k-point for the optics, 44 empty bands, spin-polarised): 23 s on 16 vCPUs (AMD EPYC).", "Together these used 33 vCPU-minutes."]}}